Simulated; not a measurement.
{"material": "Y on AlGaN₂(10-10)", "family": "contacts to nitride semiconductors", "design": {"semiconductor": "AlGaN2", "face": "(10-10)", "contact": "Y"}, "name": "Y on AlGaN₂(10-10)", "semiconductor": "AlGaN2", "semiconductor_face": "(10-10)", "contact": "Y", "contact_structure": "hcp", "contact_space_group": "P6_3/mmc", "spin": "none, so any magnetic order is left out", "terminating_element": null, "segregated_element": null, "method": "Periodic cells of alternating semiconductor and contact, each with two interfaces and its own orientation of the contact, which takes the strain. The learned potential PET-MAD chose each cell's endings and arrangement. Our DFT code then relaxed all but the semiconductor's middle in r²SCAN (PAW, 480 eV). A barrier joins r²SCAN's Fermi level to the bulk's HSE06 band edges through the electrostatic potential in that middle, with spin–orbit coupling in the valence edge. It is the named face's, and the interface energy is the mean of that face's and the opposite one's. The interface energy is against the bulk semiconductor and the strained contact, whose strain energy is the learned potential's, at the chemical potentials given, which are in the middle of any range that is left free, and against the pure element for any added atoms. That with no reservoir has each cell at the potentials that favour it least, of those that the two crystals allow with the difference between the two mixed elements held as given. A relaxation has settled once its forces are under 0.12 eV/Å and the next step promises under 0.03 eV, or once they are under 0.35 eV/Å and two steps have gained under 0.03 eV.", "check_against_measurements": {"summary": "This method failed its comparison with measurements on such contacts. Against published electron barriers of 13 contacts on GaN and AlN, it was 1.16 eV off (root mean square), though studies of n-type and p-type layers differ by more than that among themselves. Within one study, the difference between two contacts was 1.00 eV off, which is worse than the 0.42 eV of predicting none. AlGaN₂, BN, most compounds and interface energies are unchecked. That comparison came before the search was made to favour stoichiometric faces, and a rerun of most of its cases was still worse than predicting none. The calculated gaps of GaN and AlN are 3.15 and 5.61 eV, against a measured 3.43 (Liu et al., MRS Proceedings) and 6.02 (Physical Review B 82, 075208, 2010). So these values are this method's, and aren't known to be a real contact's.", "properties": {}}, "notes": ["this face is nonpolar, but the ordered crystal's two sides differ, so the barrier is one side's, and is rough, as the potential's slope in the semiconductor's middle is followed in a straight line to the face", "every interface is clean and at 0 K; the search lets the outer 3 to 4 Å of each crystal mix, which for a reactive metal can take up most or all of the contact, as that may be only 11 Å thick", "the search is short and can miss the lowest arrangement, and the barriers have no image lowering or band bending", "the k-mesh is shifted to leave out the zone's centre, so states at a band's very edge aren't sampled; a negative barrier means that the Fermi level lies in the band, and its size is rough", "VASP supplied the band edges' small steps from the k-mesh to the true extrema, and the spin–orbit shift", "the two mixed elements' chemical potentials differ as the energies of formation of AlN and GaN do, or as nearly as the contact allows", "in choosing the cells, any more or less N than a stoichiometric face has was priced at whichever end of the semiconductor's range of chemical potentials favours it least", "AlGaN₂ is an ordered crystal, which stands for the alloy with equal parts"], "caution": "Some of these results are doubtful; see the notes after them.", "electron_barrier_eV": 1.16, "hole_barrier_eV": 3.02, "hse06_band_gap_eV": 4.18, "interface_energy_J_per_m2": -1.88, "interface_energy_with_no_reservoir_J_per_m2": -1.39, "values_are": "means over the cells", "cells_without_a_result": 0, "barrier_standard_error_eV": 0.27, "barrier_standard_error_is": "from the 0.27 eV by which such a contact's cells usually scatter", "chemical_potentials_against_the_elements_eV": {"Al": -2.6, "Ga": -0.65, "N": -0.65, "Y": 0.0}, "cells": [{"contact_face": "(10-10)", "contact_strains_percent": [6.0, -3.9], "area_angstrom2": 64.1, "formula": "Al32Ga35N73Y29", "electron_barrier_eV": 1.16, "hole_barrier_eV": 3.02, "interface_energy_J_per_m2": -1.88, "rough_electron_barrier_at_the_opposite_face_eV": 2.22, "k_mesh": [4, 4, 1], "largest_force_eV_per_angstrom": 0.046, "relaxation_settled": true, "thickest_mixed_layer_angstrom": 6.3, "contact_atoms": 29, "contact_atoms_over_3.6_angstrom_from_the_semiconductors": 8, "structure_from_the_learned_potential": {"lattice_angstrom": [[3.145, 5.098, 0.0], [-9.436, 5.098, 0.0], [3.775, 0.567, 38.271]], "species": ["Y", "N", "Y", "Y", "Ga", "Ga", "Y", "Y", "Y", "Ga", "N", "Y", "N", "N", "Y", "N", "N", "N", "Al", "N", "Al", "Al", "N", "Al", "Ga", "Ga", "N", "N", "N", "N", "Ga", "Ga", "Al", "N", "Al", "N", "Al", "N", "Al", "N", "Ga", "N", "Ga", "N", "Ga", "N", "Ga", "N", "Al", "N", "Al", "N", "Al", "N", "Al", "N", "Ga", "N", "Ga", "N", "Ga", "N", "Ga", "N", "Al", "N", "Al", "N", "Al", "N", "Al", "N", "Ga", "N", "Ga", "N", "Ga", "N", "Ga", "N", "Al", "N", "Al", "N", "Al", "N", "Al", "N", "Ga", "N", "Ga", "N", "Ga", "N", "Ga", "N", "Al", "N", "Al", "N", "Al", "N", "Al", "N", "Ga", "N", "Ga", "N", "Ga", "N", "Ga", "N", "Al", "Al", "Al", "Al", "N", "N", "N", "N", "N", "N", "N", "N", "Ga", "Ga", "Ga", "Ga", "Al", "Al", "Al", "Al", "N", "N", "N", "N", "Ga", "N", "N", "N", "Ga", "N", "Ga", "Ga", "Y", "Y", "Y", "N", "N", "Y", "N", "Y", "N", "Y", "Y", "Y", "Y", "Y", "Y", "Y", "Y", "Y", "Y", "Y", "Y", "Y", "Y", "Y", "Y"], "cartesian_positions_angstrom": [[-5.201, 3.652, -14.35], [-5.903, 9.286, -16.59], [-8.238, 5.46, -14.807], [-1.926, 2.248, -14.092], [-10.006, 2.899, -13.181], [-1.044, 7.134, -12.141], [-9.151, 5.593, -11.708], [-3.298, 5.213, -11.828], [0.168, 4.482, -11.544], [-1.824, 2.394, -10.659], [-1.499, 5.688, -10.659], [-6.131, 3.617, -10.415], [1.687, 5.603, -10.411], [-7.627, 5.341, -10.331], [-6.308, 7.131, -10.299], [-4.78, 5.492, -10.346], [-1.607, 3.219, -8.842], [1.65, 3.148, -8.722], [-1.558, 5.169, -8.772], [-4.728, 8.23, -8.636], [1.612, 5.035, -8.626], [-7.908, 5.037, -8.522], [-4.812, 3.251, -8.595], [-4.652, 5.124, -8.506], [0.023, 2.55, -7.851], [-3.191, 2.557, -7.812], [0.01, 5.672, -7.79], [-6.297, 5.702, -7.673], [-3.069, 5.666, -7.708], [-0.02, 0.576, -7.691], [-3.158, 7.609, -7.65], [-6.304, 7.669, -7.585], [-3.123, 5.078, -5.894], [-3.139, 3.186, -5.952], [-0.005, 5.106, -5.938], [-0.006, 3.201, -5.976], [-6.29, 5.097, -5.869], [-3.157, 8.31, -5.872], [-0.008, 0.05, -5.872], [-6.291, 8.352, -5.845], [-4.718, 2.55, -4.994], [-1.573, 5.681, -4.994], [-1.573, 2.55, -4.994], [1.573, 5.681, -4.994], [-4.718, 7.647, -4.994], [-4.718, 5.681, -4.994], [1.573, 2.55, -4.994], [-7.864, 5.681, -4.994], [-1.573, 5.109, -3.178], [-1.573, 3.217, -3.178], [1.573, 5.109, -3.178], [1.573, 3.217, -3.178], [-4.718, 5.109, -3.178], [-4.718, 3.217, -3.178], [-7.864, 5.109, -3.178], [-4.718, 8.314, -3.178], [-3.145, 2.55, -2.27], [0.0, 5.681, -2.27], [0.0, 2.55, -2.27], [0.0, 0.584, -2.27], [-3.145, 7.647, -2.27], [-3.145, 5.681, -2.27], [-6.291, 7.647, -2.27], [-6.291, 5.681, -2.27], [0.0, 5.109, -0.454], [0.0, 3.217, -0.454], [0.0, 0.012, -0.454], [-6.291, 8.314, -0.454], [-3.145, 5.109, -0.454], [-3.145, 3.217, -0.454], [-6.291, 5.109, -0.454], [-3.145, 8.314, -0.454], [-1.573, 2.55, 0.454], [1.573, 5.681, 0.454], [1.573, 2.55, 0.454], [-7.864, 5.681, 0.454], [-4.718, 2.55, 0.454], [-1.573, 5.681, 0.454], [-4.718, 7.647, 0.454], [-4.718, 5.681, 0.454], [1.573, 5.109, 2.27], [1.573, 3.217, 2.27], [-7.864, 5.109, 2.27], [-4.718, 8.314, 2.27], [-1.573, 5.109, 2.27], [-1.573, 3.217, 2.27], [-4.718, 5.109, 2.27], [-4.718, 3.217, 2.27], [0.0, 2.55, 3.178], [0.0, 0.584, 3.178], [-6.291, 7.647, 3.178], [-6.291, 5.681, 3.178], [-3.145, 2.55, 3.178], [0.0, 5.681, 3.178], [-3.145, 7.647, 3.178], [-3.145, 5.681, 3.178], [0.0, 0.012, 4.994], [-6.291, 8.314, 4.994], [-6.291, 5.109, 4.994], [-3.145, 8.314, 4.994], [0.0, 5.109, 4.994], [0.0, 3.217, 4.994], [-3.145, 5.109, 4.994], [-3.145, 3.217, 4.994], [1.573, 2.551, 5.887], [-7.86, 5.686, 5.896], [-4.718, 7.652, 5.899], [-4.717, 5.688, 5.914], [-1.572, 2.554, 5.887], [1.57, 5.687, 5.896], [-4.719, 2.555, 5.897], [-1.575, 5.686, 5.919], [1.57, 5.103, 7.677], [-7.857, 5.112, 7.682], [-4.713, 5.107, 7.707], [-1.576, 5.105, 7.712], [-1.571, 3.213, 7.724], [1.577, 3.214, 7.723], [-4.726, 3.212, 7.751], [-4.72, 8.317, 7.759], [0.002, 0.583, 8.572], [-6.29, 5.686, 8.621], [0.007, 5.676, 8.606], [-3.153, 5.693, 8.643], [-3.129, 2.535, 8.611], [-3.151, 7.646, 8.638], [-6.308, 7.654, 8.632], [0.001, 2.55, 8.618], [-6.312, 10.222, 10.327], [-6.318, 5.125, 10.388], [0.044, 5.065, 10.384], [-3.133, 5.066, 10.419], [-3.129, 3.194, 10.448], [0.034, 3.186, 10.45], [-6.331, 8.298, 10.514], [-3.172, 8.311, 10.58], [-1.527, 7.574, 11.263], [-1.555, 5.652, 11.352], [-7.883, 5.609, 11.369], [1.59, 5.668, 11.35], [-4.812, 7.548, 11.377], [-4.711, 5.581, 11.417], [-7.909, 7.59, 11.473], [-1.517, 2.728, 11.506], [-6.156, 4.239, 13.123], [-6.317, 9.936, 13.112], [0.175, 6.14, 13.19], [-4.694, 7.907, 13.336], [1.576, 3.09, 13.338], [-3.227, 6.015, 13.433], [-1.592, 7.654, 13.486], [-0.325, 3.072, 14.436], [-1.16, 1.088, 14.461], [-6.372, 7.202, 14.684], [-4.366, 2.83, 15.873], [1.795, 5.736, 16.564], [-7.505, 4.358, 16.696], [-1.338, 4.446, 17.553], [-4.397, 6.028, 17.462], [-7.701, 7.654, 17.843], [-2.845, 1.815, 19.571], [-5.902, 3.524, 19.706], [-9.199, 5.16, 19.739], [-2.969, 5.099, 20.742], [-5.969, 6.82, 20.688], [0.336, 3.517, 20.887], [-4.501, 2.682, 22.724], [-7.458, 4.459, 22.682], [-1.254, 1.032, 22.958]]}, "structure_relaxed_in_r2scan": {"lattice_angstrom": [[3.145, 5.098, 0.0], [-9.436, 5.098, 0.0], [4.143, 0.457, 38.315]], "species": ["Y", "N", "Y", "Y", "Ga", "Ga", "Y", "Y", "Y", "Ga", "N", "Y", "N", "N", "Y", "N", "N", "N", "Al", "N", "Al", "Al", "N", "Al", "Ga", "Ga", "N", "N", "N", "N", "Ga", "Ga", "Al", "N", "Al", "N", "Al", "N", "Al", "N", "Ga", "N", "Ga", "N", "Ga", "N", "Ga", "N", "Al", "N", "Al", "N", "Al", "N", "Al", "N", "Ga", "N", "Ga", "N", "Ga", "N", "Ga", "N", "Al", "N", "Al", "N", "Al", "N", "Al", "N", "Ga", "N", "Ga", "N", "Ga", "N", "Ga", "N", "Al", "N", "Al", "N", "Al", "N", "Al", "N", "Ga", "N", "Ga", "N", "Ga", "N", "Ga", "N", "Al", "N", "Al", "N", "Al", "N", "Al", "N", "Ga", "N", "Ga", "N", "Ga", "N", "Ga", "N", "Al", "Al", "Al", "Al", "N", "N", "N", "N", "N", "N", "N", "N", "Ga", "Ga", "Ga", "Ga", "Al", "Al", "Al", "Al", "N", "N", "N", "N", "Ga", "N", "N", "N", "Ga", "N", "Ga", "Ga", "Y", "Y", "Y", "N", "N", "Y", "N", "Y", "N", "Y", "Y", "Y", "Y", "Y", "Y", "Y", "Y", "Y", "Y", "Y", "Y", "Y", "Y", "Y", "Y"], "cartesian_positions_angstrom": [[-5.441, 3.611, -14.238], [-6.07, 9.296, -16.646], [-8.459, 5.395, -14.822], [-2.064, 2.243, -14.086], [-9.901, 3.03, -13.164], [-1.105, 7.083, -12.08], [-9.138, 5.675, -11.706], [-3.27, 5.085, -11.8], [0.211, 4.501, -11.584], [-1.77, 2.406, -10.653], [-1.495, 5.64, -10.639], [-6.16, 3.607, -10.427], [1.71, 5.61, -10.399], [-7.616, 5.357, -10.326], [-6.291, 7.139, -10.33], [-4.778, 5.493, -10.366], [-1.606, 3.219, -8.815], [1.642, 3.161, -8.692], [-1.552, 5.157, -8.772], [-4.723, 8.237, -8.621], [1.614, 5.048, -8.627], [-7.902, 5.047, -8.523], [-4.804, 3.247, -8.591], [-4.646, 5.121, -8.528], [0.012, 2.555, -7.845], [-3.177, 2.553, -7.821], [0.006, 5.672, -7.775], [-6.284, 5.707, -7.673], [-3.071, 5.667, -7.701], [-0.01, 0.586, -7.685], [-3.151, 7.608, -7.653], [-6.302, 7.676, -7.593], [-3.124, 5.077, -5.902], [-3.143, 3.185, -5.936], [-0.005, 5.107, -5.945], [-0.004, 3.202, -5.955], [-6.288, 5.101, -5.882], [-3.154, 8.312, -5.861], [-0.008, 0.046, -5.881], [-6.289, 8.348, -5.832], [-4.718, 2.55, -4.994], [-1.573, 5.681, -4.994], [-1.573, 2.55, -4.994], [1.573, 5.681, -4.994], [-4.718, 7.647, -4.994], [-4.718, 5.681, -4.994], [1.573, 2.55, -4.994], [-7.864, 5.681, -4.994], [-1.573, 5.109, -3.178], [-1.573, 3.217, -3.178], [1.573, 5.109, -3.178], [1.573, 3.217, -3.178], [-4.718, 5.109, -3.178], [-4.718, 3.217, -3.178], [-7.864, 5.109, -3.178], [-4.718, 8.314, -3.178], [-3.145, 2.55, -2.27], [0.0, 5.681, -2.27], [0.0, 2.55, -2.27], [0.0, 0.584, -2.27], [-3.145, 7.647, -2.27], [-3.145, 5.681, -2.27], [-6.291, 7.647, -2.27], [-6.291, 5.681, -2.27], [0.0, 5.109, -0.454], [0.0, 3.217, -0.454], [0.0, 0.012, -0.454], [-6.291, 8.314, -0.454], [-3.145, 5.109, -0.454], [-3.145, 3.217, -0.454], [-6.291, 5.109, -0.454], [-3.145, 8.314, -0.454], [-1.573, 2.55, 0.454], [1.573, 5.681, 0.454], [1.573, 2.55, 0.454], [-7.864, 5.681, 0.454], [-4.718, 2.55, 0.454], [-1.573, 5.681, 0.454], [-4.718, 7.647, 0.454], [-4.718, 5.681, 0.454], [1.573, 5.109, 2.27], [1.573, 3.217, 2.27], [-7.864, 5.109, 2.27], [-4.718, 8.314, 2.27], [-1.573, 5.109, 2.27], [-1.573, 3.217, 2.27], [-4.718, 5.109, 2.27], [-4.718, 3.217, 2.27], [0.0, 2.55, 3.178], [0.0, 0.584, 3.178], [-6.291, 7.647, 3.178], [-6.291, 5.681, 3.178], [-3.145, 2.55, 3.178], [0.0, 5.681, 3.178], [-3.145, 7.647, 3.178], [-3.145, 5.681, 3.178], [0.0, 0.012, 4.994], [-6.291, 8.314, 4.994], [-6.291, 5.109, 4.994], [-3.145, 8.314, 4.994], [0.0, 5.109, 4.994], [0.0, 3.217, 4.994], [-3.145, 5.109, 4.994], [-3.145, 3.217, 4.994], [1.572, 2.551, 5.896], [-7.861, 5.685, 5.891], [-4.718, 7.651, 5.909], [-4.719, 5.687, 5.906], [-1.574, 2.556, 5.899], [1.571, 5.691, 5.884], [-4.72, 2.555, 5.909], [-1.576, 5.69, 5.9], [1.56, 5.111, 7.68], [-7.863, 5.113, 7.691], [-4.719, 5.114, 7.717], [-1.584, 5.116, 7.71], [-1.581, 3.222, 7.72], [1.568, 3.218, 7.713], [-4.729, 3.218, 7.743], [-4.724, 8.315, 7.747], [-0.006, 0.598, 8.552], [-6.3, 5.697, 8.608], [-0.002, 5.685, 8.586], [-3.155, 5.696, 8.628], [-3.137, 2.544, 8.638], [-3.153, 7.652, 8.657], [-6.316, 7.662, 8.646], [-0.008, 2.561, 8.63], [-6.32, 10.241, 10.326], [-6.33, 5.138, 10.401], [0.028, 5.095, 10.384], [-3.147, 5.089, 10.436], [-3.142, 3.213, 10.451], [0.029, 3.214, 10.435], [-6.341, 8.32, 10.492], [-3.187, 8.325, 10.537], [-1.56, 7.632, 11.315], [-1.563, 5.688, 11.317], [-7.903, 5.635, 11.356], [1.583, 5.697, 11.307], [-4.818, 7.564, 11.373], [-4.733, 5.599, 11.388], [-7.913, 7.616, 11.489], [-1.508, 2.749, 11.515], [-6.228, 4.309, 13.223], [-6.36, 9.99, 13.121], [0.155, 6.205, 13.149], [-4.724, 7.921, 13.281], [1.564, 3.148, 13.322], [-3.243, 6.058, 13.492], [-1.623, 7.722, 13.43], [-0.322, 3.129, 14.476], [-1.238, 1.146, 14.455], [-6.343, 7.314, 14.76], [-4.325, 2.762, 15.862], [1.941, 5.608, 16.493], [-7.392, 4.351, 16.765], [-1.303, 4.561, 17.621], [-4.444, 6.029, 17.412], [-7.804, 7.632, 17.983], [-2.52, 1.796, 19.494], [-5.699, 3.404, 19.7], [-9.063, 5.035, 19.835], [-2.86, 5.063, 20.746], [-5.913, 6.724, 20.784], [0.426, 3.597, 21.059], [-4.262, 2.545, 22.704], [-7.203, 4.267, 22.761], [-0.958, 0.966, 23.007]]}}], "notes_on_the_results": {"notes": ["in cell 1 one or more of the contact's atoms have at least four N neighbours, as in their nitride, which the mixed layer's thickness can miss; the barrier is that of this reacted interface", "in cell 1 the two interfaces together hold much more N than the semiconductor's formula gives, as the search could add and remove atoms; a real contact with less N to draw on could have another barrier", "in its cell the two crystals have mixed, so the interface isn't abrupt: the barrier there is that of the mixed layer found, and not of the contact's own crystal and face, and the interface energy includes the heat of that reaction, as far as this thin cell and short search let it go", "the search could add or remove atoms at the chemical potentials given, as if from a reservoir, and the interface energy includes what that gained; had the two crystals been their only source, with pure elements left over or the alloy's proportions shifted, the same cells would give −1.39 J/m², or less if those elements reacted in turn"]}, "run_times": ["structure search with the learned potential PET-MAD (169 atoms): 917 s on 16 vCPUs (AMD EPYC).", "r²SCAN relaxation in our DFT code (169 atoms): 417 s on 16 vCPUs (AMD EPYC).", "r²SCAN single point in our DFT code (169 atoms): 843 s on 16 vCPUs (AMD EPYC)."]}